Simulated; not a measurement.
{"formula": "Tl6SCl4", "space_group": "P4/mnc", "property": "phonon spectrum", "method": {"name": "harmonic phonons by finite displacements in r²SCAN+rVV10", "program": "The DFT code for the forces and phonopy 4.13 for the interpolation, with our own scripts for the force constants and sums", "known_error": "In our tests of r²SCAN on insulators without moments, the highest optical frequency at Γ, without any longitudinal shift, was typically 1.3% from the measured one (91 crystals) and the entropy at 298 K 1.2% (62), with nine in ten within about 6 and 4%, but one soft polar mode was 30% too low."}, "notes": ["The force constants are from frozen waves at 6 distinct wavevectors, on a superlattice that is at least 16 Å across.", "The LO–TO splitting is from Born charges and ε∞ found by perturbation theory with r²SCAN.", "The optical frequencies at Γ are without the shift of the longitudinal modes.", "The sums over the modes are given whether or not the crystal survives to each temperature, and leave out anharmonicity and thermal expansion.", "An instability between the calculated wavevectors could be missed, as could a weak one to a uniform strain.", "The Debye temperature is that of a Debye spectrum with the same mean frequency, and can lie far from the usual one, which rests on the sound waves.", "The dispersion's lines are in the reciprocal axes of the conventional cell, and run from Γ up to the wave that doubles the primitive cell. A point with * is interpolated, which is least sure for the lowest branches, and can make a real mode imaginary. At ζ = 0 the longitudinal modes have their shift for that direction.", "The vibrations are calculated without spin–orbit coupling, which can shift them with such heavy atoms.", "The remaining notes are on the crystal's structure and ground state.", "Without spin–orbit coupling, the gap in r²SCAN+rVV10 of a halide of Tl or Pb is typically about 10% too narrow.", "With spin–orbit coupling a gap in r²SCAN+rVV10 is usually too narrow, so it needn't be nearer the real one than the gap without."], "structure": {"cell": {"a": 8.311, "c": 9.167}, "sites": [["Tl", "4e", 0, 0, 0.3069], ["Tl", "8h", 0.1223, 0.328, 0], ["S", "2a", 0, 0, 0], ["Cl", "8g", 0.1635, 0.6635, 0.25]], "relaxed_in": "r²SCAN+rVV10", "starting_structure": "a calculated one from the Materials Project"}, "values": {"has_imaginary_modes": false, "highest_frequency_cm-1": 246, "optical_frequencies_at_gamma_cm-1": [17, 17, 28, 28, 28, 28, 31, 31, 33, 34, 36, 36, 38, 38, 38, 39, 40, 43, 43, 44, 46, 49, 51, 51, 60, 60, 61, 62, 64, 64, 66, 78, 79, 79, 81, 85, 88, 88, 90, 90, 91, 93, 93, 93, 104, 111, 111, 111, 112, 112, 123, 129, 131, 136, 149, 150, 153, 187, 187, 189, 189, 197, 202], "highest_longitudinal_frequency_at_gamma_cm-1": 242, "frequencies_at_zone_boundary_cm-1": {"Z": [16, 16, 16, 16, 28, 28, 28, 28, 30, 30, 30, 30, 36, 36, 36, 36, 41, 41, 41, 41, 41, 41, 48, 48, 56, 56, 57, 57, 57, 57, 61, 61, 64, 64, 82, 82, 85, 85, 85, 85, 96, 96, 96, 96, 98, 98, 107, 107, 107, 107, 113, 113, 126, 126, 131, 131, 140, 140, 149, 149, 188, 188, 188, 188, 242, 242], "M": [17, 17, 19, 19, 23, 23, 24, 24, 28, 28, 36, 36, 37, 37, 37, 37, 39, 39, 40, 40, 46, 46, 47, 47, 51, 51, 54, 54, 56, 56, 59, 59, 66, 66, 87, 87, 87, 87, 89, 89, 94, 94, 98, 98, 102, 102, 103, 103, 104, 104, 107, 107, 109, 109, 123, 123, 132, 132, 160, 160, 199, 199, 201, 201, 203, 203], "X": [19, 19, 23, 23, 27, 27, 29, 29, 30, 30, 32, 32, 32, 32, 35, 35, 40, 40, 43, 43, 45, 45, 45, 45, 49, 49, 52, 52, 56, 56, 60, 60, 66, 66, 84, 84, 87, 87, 88, 88, 94, 94, 95, 95, 106, 106, 109, 109, 113, 113, 116, 116, 120, 120, 122, 122, 130, 130, 150, 150, 192, 192, 199, 199, 207, 207], "A": [20, 20, 20, 20, 24, 24, 29, 29, 29, 29, 32, 32, 33, 33, 36, 36, 36, 36, 41, 41, 52, 52, 52, 52, 54, 54, 55, 55, 58, 58, 58, 58, 63, 63, 81, 81, 83, 83, 83, 83, 87, 87, 89, 89, 99, 99, 99, 99, 106, 106, 112, 112, 122, 122, 122, 122, 138, 138, 144, 144, 202, 202, 202, 202, 238, 238], "R": [23, 23, 24, 24, 25, 25, 28, 28, 29, 29, 31, 31, 34, 34, 37, 37, 41, 41, 44, 44, 46, 46, 48, 48, 52, 52, 55, 55, 58, 58, 60, 60, 64, 64, 80, 80, 80, 80, 91, 91, 95, 95, 96, 96, 100, 100, 103, 103, 115, 115, 117, 117, 120, 120, 124, 124, 127, 127, 145, 145, 189, 189, 202, 202, 240, 240]}, "dispersion_cm-1": {"(ζ, 0, 0)": {"ζ = 0": [0, 0, 0, 17, 17, 27, 27, 28, 28, 31, 32, 33, 34, 36, 36, 38, 38, 38, 39, 40, 43, 43, 44, 46, 49, 51, 51, 60, 60, 61, 62, 64, 64, 66, 78, 79, 81, 81, 85, 88, 88, 90, 91, 93, 93, 93, 104, 110, 111, 111, 112, 112, 123, 129, 131, 136, 149, 150, 150, 153, 187, 187, 189, 197, 202, 214], "ζ = 1/4*": [10, 13, 20, 20, 22, 27, 28, 28, 29, 29, 31, 32, 34, 35, 35, 36, 37, 39, 41, 42, 44, 44, 45, 46, 49, 50, 53, 54, 58, 60, 61, 61, 66, 66, 81, 82, 83, 85, 87, 89, 89, 90, 95, 96, 97, 99, 104, 109, 110, 111, 114, 116, 120, 126, 126, 133, 135, 144, 150, 150, 189, 191, 197, 198, 201, 212], "ζ = 1/2": [19, 19, 23, 23, 27, 27, 29, 29, 30, 30, 32, 32, 32, 32, 35, 35, 40, 40, 43, 43, 45, 45, 45, 45, 49, 49, 52, 52, 56, 56, 60, 60, 66, 66, 84, 84, 87, 87, 88, 88, 94, 94, 95, 95, 106, 106, 109, 109, 113, 113, 116, 116, 120, 120, 122, 122, 130, 130, 150, 150, 192, 192, 199, 199, 207, 207]}, "(ζ, ζ, 0)": {"ζ = 0": [0, 0, 0, 17, 17, 27, 27, 28, 28, 31, 32, 33, 34, 36, 36, 38, 38, 38, 39, 40, 43, 43, 44, 46, 49, 51, 51, 60, 60, 61, 62, 64, 64, 66, 78, 79, 81, 81, 85, 88, 88, 90, 91, 93, 93, 93, 104, 110, 111, 111, 112, 112, 123, 129, 131, 136, 149, 150, 150, 153, 187, 187, 189, 197, 202, 214], "ζ = 1/4*": [12, 14, 19, 24, 25, 26, 27, 28, 29, 31, 32, 32, 33, 33, 36, 37, 38, 40, 41, 43, 44, 44, 46, 46, 48, 51, 54, 54, 55, 59, 59, 60, 65, 68, 84, 86, 86, 87, 88, 90, 90, 91, 91, 94, 99, 102, 105, 105, 108, 110, 117, 118, 119, 119, 120, 126, 134, 137, 152, 154, 195, 196, 198, 198, 200, 209], "ζ = 1/2": [17, 17, 19, 19, 23, 23, 24, 24, 28, 28, 36, 36, 37, 37, 37, 37, 39, 39, 40, 40, 46, 46, 47, 47, 51, 51, 54, 54, 56, 56, 59, 59, 66, 66, 87, 87, 87, 87, 89, 89, 94, 94, 98, 98, 102, 102, 103, 103, 104, 104, 107, 107, 109, 109, 123, 123, 132, 132, 160, 160, 199, 199, 201, 201, 203, 203]}, "(0, 0, ζ)": {"ζ = 0": [0, 0, 0, 17, 17, 27, 27, 28, 28, 31, 31, 33, 34, 36, 36, 38, 38, 38, 39, 40, 43, 43, 44, 46, 49, 51, 51, 60, 60, 61, 62, 64, 64, 66, 79, 79, 81, 85, 88, 88, 90, 90, 91, 93, 93, 93, 104, 111, 111, 111, 112, 112, 121, 123, 129, 131, 142, 149, 150, 153, 187, 187, 189, 189, 197, 242], "ζ = 1/4*": [9, 9, 18, 18, 23, 27, 27, 28, 28, 31, 31, 33, 33, 34, 35, 37, 38, 40, 40, 42, 42, 45, 46, 49, 52, 53, 53, 56, 59, 59, 61, 63, 63, 67, 81, 81, 82, 86, 87, 88, 88, 90, 90, 95, 95, 105, 106, 108, 109, 109, 110, 110, 120, 129, 130, 131, 142, 144, 145, 153, 187, 187, 189, 189, 217, 245], "ζ = 1/2": [16, 16, 16, 16, 28, 28, 28, 28, 30, 30, 30, 30, 36, 36, 36, 36, 41, 41, 41, 41, 41, 41, 48, 48, 56, 56, 57, 57, 57, 57, 61, 61, 64, 64, 82, 82, 85, 85, 85, 85, 96, 96, 96, 96, 98, 98, 107, 107, 107, 107, 113, 113, 126, 126, 131, 131, 140, 140, 149, 149, 188, 188, 188, 188, 242, 242]}}, "density_of_states": {"bin_width_cm-1": 20, "percent_of_modes": [3, 24, 21, 4, 16, 13, 7, 3, 0, 5, 3, 2, 0]}, "mean_frequency_cm-1": 82, "mean_frequency_by_element_cm-1": {"Tl": 46, "S": 190, "Cl": 108}, "debye_temperature_of_the_mean_frequency_K": 157, "widest_gap_cm-1": 27, "branch_groups": [{"branches": 34, "range_cm-1": [0, 68], "kinetic_energy_percent": {"Tl": 96}}, {"branches": 26, "range_cm-1": [78, 160], "kinetic_energy_percent": {"Cl": 86, "Tl": 12}}, {"branches": 6, "range_cm-1": [187, 246], "kinetic_energy_percent": {"S": 87}}], "zero_point_energy_meV_per_atom": 15.2, "vibrational_free_energy_meV_per_atom": {"50 K": 12, "100 K": 1, "200 K": -37, "298 K": -87, "600 K": -285, "1000 K": -608}, "vibrational_entropy_J_per_K_mol_atoms": {"50 K": 14.6, "100 K": 28.0, "200 K": 44.0, "298 K": 53.7, "600 K": 70.9, "1000 K": 83.6}, "isochoric_heat_capacity_J_per_K_mol_atoms": {"50 K": 16.4, "100 K": 21.7, "200 K": 24.0, "298 K": 24.5, "600 K": 24.8, "1000 K": 24.9}, "isochoric_specific_heat_at_298_K_J_per_g_K": 0.192, "mean_on_site_force_constant_N_per_m": {"Tl": 33, "S": 72, "Cl": 26}, "rms_displacement_along_one_axis_at_298_K_Å": {"Tl": 0.176, "S": 0.133, "Cl": 0.174}, "rms_displacement_along_one_axis_at_0_K_Å": {"Tl": 0.047, "S": 0.058, "Cl": 0.07}, "rms_displacement_by_axis_at_298_K_Å": {"Tl": {"c": 0.172, "perpendicular to c": 0.177}, "S": {"c": 0.121, "perpendicular to c": 0.139}, "Cl": {"c": 0.18, "perpendicular to c": 0.172}}}, "measured": ["Measured on Tl6SCl4 (phase not stated): standard entropy 599 J/(mol K) (298 K, EMF)."], "ground_state": {"method": "r²SCAN+rVV10", "program": "dft", "energy_above_hull_meV_per_atom": 0, "magnetic_order": "none"}, "notes_on_the_results": {"notes": ["The zone's boundary is listed only where a wave doubles the cell. The softest mode there has 89% of its kinetic energy on Tl, and moves the atoms mostly perpendicular to c. Tl moves furthest."]}, "run_times": {"this_property": ["r²SCAN+rVV10 single point, 48 runs: from 11 s (22 atoms, 4×4×4 k-mesh) to 80 s (44 atoms, 32 k-points) on 16 vCPUs (AMD EPYC), summing to 41 min.", "r²SCAN DFPT permittivity and Born charges with their ground state (22 atoms, 36 k-points, 5×5×5 k-mesh for the density and further k-points of its own for the field's response): 1.8 min on 16 vCPUs (AMD EPYC).", "phonopy, phonon spectrum and thermal properties from given force constants (22 atoms): 3 s on 4 vCPUs (AMD EPYC).", "phonopy, phonon density of states from given force constants (22 atoms): 2 s on 4 vCPUs (AMD EPYC).", "phonopy, phonon dispersion from given force constants (22 atoms): 2 s on 4 vCPUs (AMD EPYC).", "Together these used 11 vCPU-hours."]}}